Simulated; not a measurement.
{"film": "amorphous In–Ga–Zn oxide (In:Ga:Zn = 1:1:4)", "defect": "one F in place of an O", "method": "Plane-wave PAW DFT in our DFT code, at the one k-point (¼, ¼, ¼) and at the film's own fixed lattice. r²SCAN found the structures, with the middle of a smooth cutoff at 330 eV in the searches and then at 540 eV. HSE06, DD-PBE0 and HISS are single points at those structures, at 510 eV. DD-PBE0 has 1/ε∞ = 0.272 of exact exchange, by the film's calculated ε∞, and HISS is a double range-separated hybrid. An even number of electrons was relaxed without spin, and then tested for a lower magnetic state in r²SCAN, but not in the hybrids. \"HSE06, relaxed\" is no single point, but has each structure converged again in HSE06. At each charge DFT relaxed starting structures about the site. Where a first round of those gave a form of the wanted sort, with an even number of electrons, a learned potential proposed more. The lowest form of that sort was taken, which needn't be the lowest in the cell. Where hops were searched, it then settled, step by step, into any lower minimum that it reaches with its charge kept, either over less than 0.2 eV or, if that minimum is no hop away, by a way no higher than its lowest hop. The film wasn't annealed about it. At +1 it's the ion F⁻ at the chosen O's site, or within 2.5 Å of it. At −1, r²SCAN searched for a form that traps two further electrons on metals, of which one lies within 4.2 Å of that site or of the ion. Where there is none, or the level (+1/−1) lies over the conduction edge, it's a shallow donor as far as this search shows, and any such trap is at most metastable. Its starts had the ion at or beside its site, so that form and level are for an ion that has had no time to diffuse away. Parting into a neutral vacancy and a distant ion is often lower, and is estimated apart, where both were calculated. That adds the vacancy's formation energy to that of the added ion that is its cell's lowest in r²SCAN, with no interaction or barrier. Charge 0 wasn't searched, since all three traps of one electron that we tested gave it to the band in a larger cell. A formation energy has the Fermi level at the same method's conduction edge, counts F from ½F₂ and O from ½O₂ at rest, and has Kumagai and Oba's correction for a charge's images. A level (q/q′) is the Fermi level at which those charges' lowest forms tie. Unless they say otherwise, levels are counted from the same method's conduction edge in the perfect cell, with its atoms at rest, so a positive one is in the band. The valence edge is that cell's highest filled level, and a level under it means that the holes would rather be in the band. Two charges' forms may lie at different places, and what is calculated from both then includes the energy of that move. A site that has no such form, as one that traps nothing, has no value. Two sites that lead to one form count once. Each quantity is over the sites that have it in all the methods shown, if there are at least four, and a method that lacks over a fifth of its sites isn't shown. Any groups are by the metals about the defect's anion, or for a level or a filling about the O that was taken out.", "film's_making": "The film is modelled by 6 cubic, periodic and stoichiometric cells of 156 atoms, with no surface and no hydrogen of their own. A learned potential cooled each from a melt, at 10 K/ps from 1,900 to 700 K, at no pressure. 2 more of this film's cells were dropped for beginning to crystallise. r²SCAN relaxed the cells to zero pressure, though a cube keeps a shear stress of about 1 GPa, and aged them: it put a vacancy (neutral, and +2) or a proton at each O, or a hydride beside each metal atom, relaxed, undid that and relaxed again, and kept any form that was over 0.04 eV lower with no O–O or metal–metal bond. A wider search can still find lower ones. A sputtered or ALD film isn't made so, and its structure may differ.", "known_errors": {"levels": "At 30 sites of ten such defects in three compositions, r²SCAN's search was repeated with up to twice the starts and other random shakes. Of their 55 forms, 51 kept their energy within 0.05 eV. The other four differed by 0.3 to 0.5 eV (20 to 35% of r²SCAN's mean gap), two each way, so a search can miss a lower form. The two that fell were among the five traps beside F or Cl, so the level (+1/−1) may well be too high, there by 0.15 eV. In cells four times as large, relaxed again in r²SCAN at the lower cutoff and with no new search, 55 formation energies moved by 0.13 eV, and 39 levels by 0.12 (root mean squares; both about 9% of that gap). Those of charged added O, of two holes and of two trapped electrons moved by up to 0.5. At the same structures, 16 r²SCAN levels differed in VASP by 0.04 eV, and 47 formation energies by 0.08 (root mean squares; 3 and 6% of that gap). From each method's conduction edge, 27 two-electron levels of added O, and of N, F or Cl in an O's place, lay on average 0.60 eV higher in r²SCAN than in the RPA with G₀W₀'s edge, and 0.42 higher in HSE06 (20 and 14% of G₀W₀'s gap). DD-PBE0's and HISS's differed from the RPA's by 2 and 4% of it (root mean squares)."}, "lab_check": {"levels": "No energy or level of this defect in an amorphous film was compared with a measurement, so those and their trends with composition are unchecked. In crystals, the enthalpies of making ZnF₂ and GaF₃ from their metals' oxides and F₂, with O₂ given off, were compared with measured ones, at 298 K and with r²SCAN's harmonic modes. HSE06's were 2.5% off (0.05 eV for each F; a root mean square), within our bar of 0.2 eV, r²SCAN's and DD-PBE0's 3%, and HISS's 6%. In crystalline In₂O₃ and ZnO, r²SCAN's search found no form that traps further electrons. That agrees with measured films of In₂O₃ and (Mg,Zn)O, in which F is a shallow donor, though most of their F gives no carrier. HSE06's gap of amorphous InGaZnO₄ is 21% under measured ones, and DD-PBE0's and HISS's are 8 to 9% over."}, "density_g/cm³": 5.7, "sites": "12 in 6 cells, each an O that was chosen at random, apart from its cell's others", "of_which_are_in_a_lower_form_of_their_cell,_to_which_the_defect_led,_and_needn't_be_typical": 1, "of_which_had_their_hops_searched,_and_so_could_settle_lower": 12, "mean_gap_eV": {"r²SCAN": 1.21, "HSE06": 2.38, "DD-PBE0": 3.29, "HISS": 3.28, "HSE06, relaxed": 2.43}, "sites_with_a_form_from_r²SCAN's_search,_by_charge": {"+1": 12, "−1": 12}, "sites_with_both_even_charges,_by_the_stablest_at_the_conduction_edge": {"r²SCAN": {"+1": 12}, "HSE06": {"+1": 12}, "DD-PBE0": {"+1": 11, "−1": 1}, "HISS": {"+1": 12}, "HSE06, relaxed": {"+1": 12}}, "the level (+1/−1) from the conduction edge, in eV": {"sites": 12, "mean": {"r²SCAN": 0.94, "HSE06": 0.75, "DD-PBE0": 0.38, "HISS": 0.5, "HSE06, relaxed": 0.72}, "standard_deviation": {"r²SCAN": 0.27, "HSE06": 0.26, "DD-PBE0": 0.26, "HISS": 0.25, "HSE06, relaxed": 0.26}, "least": {"r²SCAN": 0.48, "HSE06": 0.34, "DD-PBE0": 0.0, "HISS": 0.15, "HSE06, relaxed": 0.29}, "most": {"r²SCAN": 1.32, "HSE06": 1.15, "DD-PBE0": 0.79, "HISS": 0.99, "HSE06, relaxed": 1.12}, "note": "At 8 of the 12 the trap is shallow in r²SCAN, and a larger cell may not hold it."}, "the formation energy at charge +1, in eV": {"sites": 12, "mean": {"r²SCAN": -1.04, "HSE06": -0.8, "DD-PBE0": -0.43, "HISS": -0.46, "HSE06, relaxed": -0.78}, "standard_deviation": {"r²SCAN": 0.28, "HSE06": 0.29, "DD-PBE0": 0.29, "HISS": 0.3, "HSE06, relaxed": 0.28}, "least": {"r²SCAN": -1.46, "HSE06": -1.22, "DD-PBE0": -0.85, "HISS": -0.9, "HSE06, relaxed": -1.18}, "most": {"r²SCAN": -0.57, "HSE06": -0.31, "DD-PBE0": 0.08, "HISS": 0.09, "HSE06, relaxed": -0.29}}, "the formation energy at charge −1, in eV": {"sites": 12, "mean": {"r²SCAN": 0.84, "HSE06": 0.7, "DD-PBE0": 0.34, "HISS": 0.54, "HSE06, relaxed": 0.66}, "standard_deviation": {"r²SCAN": 0.46, "HSE06": 0.44, "DD-PBE0": 0.44, "HISS": 0.46, "HSE06, relaxed": 0.45}, "least": {"r²SCAN": 0.19, "HSE06": 0.1, "DD-PBE0": -0.26, "HISS": 0.04, "HSE06, relaxed": 0.07}, "most": {"r²SCAN": 1.8, "HSE06": 1.72, "DD-PBE0": 1.39, "HISS": 1.79, "HSE06, relaxed": 1.69}, "note": "At 8 of the 12 the trap is shallow in r²SCAN, and a larger cell may not hold it."}, "the Fermi level at which the ion at charge +1 would take two electrons and part into a neutral vacancy and a distant ion, from the conduction edge, in eV": {"sites": 9, "mean": {"r²SCAN": 0.73, "HSE06": 0.54, "DD-PBE0": 0.17, "HISS": 0.31, "HSE06, relaxed": 0.51}, "standard_deviation": {"r²SCAN": 0.19, "HSE06": 0.2, "DD-PBE0": 0.2, "HISS": 0.21, "HSE06, relaxed": 0.2}, "least": {"r²SCAN": 0.34, "HSE06": 0.13, "DD-PBE0": -0.24, "HISS": -0.09, "HSE06, relaxed": 0.1}, "most": {"r²SCAN": 0.97, "HSE06": 0.81, "DD-PBE0": 0.45, "HISS": 0.59, "HSE06, relaxed": 0.78}, "note": "Those that have it needn't be typical."}, "the energy of filling the same site's vacancy from ½F₂, from charge 0 to +1, with electrons at the conduction edge, in eV": {"sites": 9, "mean": {"r²SCAN": -4.69, "HSE06": -4.29, "DD-PBE0": -3.97, "HISS": -4.44, "HSE06, relaxed": -4.25}, "standard_deviation": {"r²SCAN": 0.27, "HSE06": 0.29, "DD-PBE0": 0.29, "HISS": 0.32, "HSE06, relaxed": 0.29}, "least": {"r²SCAN": -5.04, "HSE06": -4.69, "DD-PBE0": -4.38, "HISS": -4.85, "HSE06, relaxed": -4.65}, "most": {"r²SCAN": -4.05, "HSE06": -3.66, "DD-PBE0": -3.35, "HISS": -3.85, "HSE06, relaxed": -3.63}, "note": "Those that have it needn't be typical."}, "the energy of filling the same site's vacancy from ½F₂, from charge +2 to +1, with electrons at the conduction edge, in eV": {"sites": 9, "mean": {"r²SCAN": -4.68, "HSE06": -4.75, "DD-PBE0": -5.19, "HISS": -5.48, "HSE06, relaxed": -4.76}, "standard_deviation": {"r²SCAN": 0.16, "HSE06": 0.18, "DD-PBE0": 0.19, "HISS": 0.25, "HSE06, relaxed": 0.18}, "least": {"r²SCAN": -4.88, "HSE06": -5.0, "DD-PBE0": -5.47, "HISS": -5.92, "HSE06, relaxed": -5.01}, "most": {"r²SCAN": -4.38, "HSE06": -4.41, "DD-PBE0": -4.83, "HISS": -5.02, "HSE06, relaxed": -4.42}, "note": "Those that have it needn't be typical."}}